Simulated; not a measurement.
{"property": "formation energy and charge levels of a defect in a 2D semiconductor or insulator", "host": "monolayer MoSe₂ (2H)", "formula": "MoSe2", "defect": "Ta on a site of Mo", "symbol": "Ta_Mo", "series": ["Atoms on a site of Mo, in monolayer MoSe₂, with what is put in changing", "Monolayers with Ta on the site of a cation, with the host changing"], "method": "Plane-wave PAW DFT in our DFT code, on a free-standing monolayer that repeats only in its plane, with no symmetry and no vibrations. r²SCAN+rVV10 made 58 rough relaxations in a cell of 48 sites at one k-point, from different sites, remade bonds, random moves and net spins, and from the lowest neutral shapes among 120 relaxations in the learned potential PET-MAD and in another. r²SCAN+rVV10 relaxed the lowest few at each charge in the main cell of 108 sites at Γ, and HSE06, which has no dispersion here, relaxed the lowest few of those, and each charge's shape at the next. r²SCAN+rVV10 also tried HSE06's lowest. rev-vdW-DF2 relaxed only r²SCAN+rVV10's lowest, or failing that HSE06's. Each of these three functionals has its own lattice, which is held. Forces were brought under 0.025 eV/Å. The charges from −2 to +2 were tried. The screened hybrid is a single point on HSE06's structure. It is r²SCAN with a share of exact exchange that follows the sheet's calculated screening, from 6% at short range to 100% at long range. Spin–orbit coupling is only in the values that name it, which are single points with any moment along the normal. Each listed charge's lowest state in the main cell was tested by our DFT code's search for lower electronic states. A charged cell is corrected to a lone defect by our own form of the dielectric-slab correction (after Komsa and others, Phys. Rev. X 4, 031044), with r²SCAN+rVV10's static polarisabilities and the far atoms' potentials.", "lab_check_and_known_error": "This kind missed its lab check for levels, sites and ionisation energies, and passed it for the type of doping. The levels were measured by tunnelling in Mo and W dichalcogenides on substrates, while these sheets are free, and are themselves uncertain by 0.1 to 0.35 eV. With spin–orbit shifts added, HSE06's one-electron levels missed 21 measured depths by 0.30 eV on average (14% of the gap, against a mark of 10%), mostly by being shallower, and ordered 87% of clearly different pairs rightly. Its charge transition levels missed 12 by 0.29 eV (15%), the screened hybrid's by 0.27 (14%), and both ordered only 55% rightly. HSE06 had the measured type of doping in 24 of 26 cases, and the site, shape or spin in 10 of 14, some of them measured on thicker crystals, and two hosts' ionisation energies missed by 3% on average. Before doubtful measurements were set aside those were 25 of 29, 10 of 15 and, for three hosts, 6%. No formation energy was checked against a measurement. In r²SCAN+rVV10, and mostly in Mo and W dichalcogenides, a cell about twice as large moved formation energies and levels by 0.02 eV on average (under 1% of the mean energy or gap), though a shallow carrier's can move by 0.2. In that functional VASP repeated 49 formation energies to 0.02 eV on average (0.7% of their mean size), and 99 levels to under 0.01 eV (0.3% of the gap). In 59 cases from across this kind, a search with three times the starts found an HSE06 state that was over 0.1 eV lower (4% of a typical gap) at 10 of 195 charges, by up to 0.85 eV, though at none in a Mo or W dichalcogenide.", "definitions": "A defect counts as named while its guests stay near their sites and no other atom leaves its own by most of a bond. Other defects of the same atoms, such as swaps, weren't searched in full. Charge transition levels are thermodynamic, between the lowest shapes and spins found at each charge, and include the weakly screened energy of charging a sheet in vacuum. Of the band gaps, only the screened hybrid's and G₀W₀'s have that energy too, so a level just beyond another method's edge (a negative depth) can be inside a free sheet's gap. The screened hybrid's depths can be a few tenths of an eV too large, as its gap is mostly wider than G₀W₀'s and lacks spin–orbit coupling. A substrate or a dielectric would narrow the gap, and make donors and acceptors shallower. A carrier spreads over the cell if its mean weight on the outer half of the atoms is over 60% of that on all. A charge that is only such a carrier isn't counted, and a method that doesn't hold a charge has no value for its levels. A defect that is positive at mid-gap acts as a donor, and one that is negative as an acceptor, while a neutral one may still be a deep trap. There two charges are given where a level lies within 0.1 eV, and a neutral defect's spread carrier counts as given up. The screening length is 2π times the in-plane polarisability. One-electron levels are Kohn–Sham eigenvalues above that method's valence band, aligned by the far atoms with no charge correction. They're among the ten bands on either side of the last filled one, less those that spread over the cell. Without spin or spin–orbit coupling each holds two electrons. HSE06's solid reservoirs have r²SCAN+rVV10's cells, which are scaled to its own minimum unless they hold layers, chains or molecules. In a limit that is rich in one of the host's elements, the monolayer sets the other's, and no further compound is considered. A method in which the monolayer is unstable against its elements has no such limits. Heights count from the bent sheet, and nearest atoms are in Å from the defect's middle, with z along the normal. Moments are Hirshfeld's. A small v is a vacancy.", "notes": ["At the charge +2, r²SCAN+rVV10 didn't hold a further hole at the defect.", "At the charge -2, r²SCAN+rVV10 didn't hold a further electron at the defect.", "In the screened hybrid the charge +1 is stable over less than 0.15 eV, which is within the method's error."], "host_values": {"lattice_constants_Å": {"HSE06": [3.281], "r²SCAN+rVV10": [3.304], "rev-vdW-DF2": [3.304]}, "bonds_in_HSE06_Å": {"Mo–Se": [2.51]}, "band_gap_eV": {"HSE06": 1.98, "screened hybrid": 2.44, "r²SCAN+rVV10": 1.57, "rev-vdW-DF2": 1.49, "r²SCAN+rVV10 with spin–orbit coupling": 1.46, "G₀W₀ from r²SCAN, on HSE06's structure": 2.18}, "valence_band_from_the_vacuum_eV": {"HSE06": -5.72, "screened hybrid": -5.99, "r²SCAN+rVV10": -5.58, "rev-vdW-DF2": -5.53, "r²SCAN+rVV10 with spin–orbit coupling": -5.48}, "static_screening_length_in_r²SCAN+rVV10_Å": 49.5, "carriers_trapped_by_the_perfect_sheet": {"about": "In the same cells and methods, the sheet with no defect was searched for a pair of holes or of electrons that traps itself, from joined atoms and broken bonds, and in HSE06 for a single carrier, from a few distortions. A positive depth means that they are lower trapped than in the band, and a negative one that the state is metastable. No barrier to trapping was calculated, and none of this was checked against a measurement.", "states": [{"carriers": "an electron", "structure_in_HSE06": "No bond is made or broken. The largest moment is 0.53 μB, on Mo.", "transition": "(0/-1)", "below_the_conduction_band_eV": {"HSE06": -0.29, "screened hybrid": -0.07}}]}, "formation_energy_eV_per_formula_unit": {"HSE06": -2.31, "r²SCAN+rVV10": -2.05, "rev-vdW-DF2": -1.85}}, "formation_energy_when_neutral_eV": {"from bcc Ta and bcc Mo": {"HSE06": -0.33, "r²SCAN+rVV10": -0.3, "rev-vdW-DF2": -0.2}, "on the two limits": "They are lower bounds, since a guest's own compounds with the host's elements may form first, which can raise them by several eV.", "Mo-rich, with Ta from bcc Ta": {"HSE06": -0.33, "r²SCAN+rVV10": -0.3, "rev-vdW-DF2": -0.2}, "Se-rich, with Ta from bcc Ta": {"HSE06": -2.64, "r²SCAN+rVV10": -2.34, "rev-vdW-DF2": -2.05}}, "charge_with_the_Fermi_level_at_mid_gap": {"HSE06": "-1", "screened hybrid": "-1", "r²SCAN+rVV10": "-1", "rev-vdW-DF2": "-1"}, "charges_stable_within_the_gap": {"HSE06": [0, -1], "screened hybrid": [1, 0, -1]}, "charge_transition_levels": [{"transition": "(+1/0)", "caution": "Some of these results are doubtful; see the notes after them.", "from_the_vacuum_eV": {"HSE06": -5.96, "screened hybrid": -5.92, "r²SCAN+rVV10": -5.83, "rev-vdW-DF2": -5.78}, "above_the_valence_band_eV": {"HSE06": -0.23, "screened hybrid": 0.07, "r²SCAN+rVV10": -0.25, "rev-vdW-DF2": -0.25}, "below_the_conduction_band_eV": {"HSE06": 2.21, "screened hybrid": 2.37, "r²SCAN+rVV10": 1.82, "rev-vdW-DF2": 1.74}, "notes_on_the_results": {"caution": ["The defect overlaps its images, so this value depends on the cell's size. In r²SCAN+rVV10 it moves by -0.19 eV from Γ to the zone's boundary."]}}, {"transition": "(0/-1)", "from_the_vacuum_eV": {"HSE06": -5.16, "screened hybrid": -5.15, "r²SCAN+rVV10": -5.13, "rev-vdW-DF2": -5.11, "r²SCAN+rVV10 with spin–orbit coupling": -5.08}, "above_the_valence_band_eV": {"HSE06": 0.57, "screened hybrid": 0.83, "r²SCAN+rVV10": 0.45, "rev-vdW-DF2": 0.43, "r²SCAN+rVV10 with spin–orbit coupling": 0.4}, "below_the_conduction_band_eV": {"HSE06": 1.41, "screened hybrid": 1.6, "r²SCAN+rVV10": 1.12, "rev-vdW-DF2": 1.07, "r²SCAN+rVV10 with spin–orbit coupling": 1.06}}], "agreement_of_the_methods": "HSE06, r²SCAN+rVV10 and rev-vdW-DF2 agree on the sign of the formation energy from the elements, and span 0.13 eV, or 39% of the largest. HSE06, screened hybrid, r²SCAN+rVV10 and rev-vdW-DF2 agree on its charge at mid-gap. From the vacuum, the 4 functionals' (+1/0) levels span 0.18 eV, or 9% of HSE06's gap. From the vacuum, the 4 functionals' (0/-1) levels span 0.05 eV, or 3% of HSE06's gap.", "states": [{"charge": 1, "method": "HSE06", "net_spin_μB": 0, "structure": "One Ta lies 0.08 Å sideways from a site of Mo, with 6 Se at 2.53 (×2) and 2.58 (×4) Å and 6 Mo at 3.22 (×2), 3.31 (×2) and 3.42 (×2) Å.", "one_electron_levels_in_the_gap_eV": {"HSE06": ["0.25: empty, 65% on Mo, 29% on Se, 6% on Ta"]}, "charge_correction_eV": 0.67, "nearest_atoms": ["Ta 0.00 0.00 0.00", "Se 1.62 -0.93 1.71", "Se 1.62 -0.93 -1.70", "Se -1.75 -0.93 -1.65", "Se -0.07 1.98 -1.65", "Se -1.75 -0.93 1.65", "Se -0.07 1.98 1.65", "Mo 1.56 -2.81 0.00", "Mo 3.22 0.05 0.00", "Mo 1.61 2.89 0.00", "Mo -1.70 -2.84 0.00", "Mo -1.71 2.96 0.00", "Mo -3.42 0.00 0.00"]}, {"charge": 0, "method": "HSE06", "net_spin_μB": 1, "structure": "One Ta lies 0.06 Å sideways from a site of Mo, with 6 Se at 2.53 (×2) and 2.57 (×4) Å and 6 Mo at 3.24 (×2), 3.31 (×2) and 3.40 (×2) Å.", "largest_moments_μB": ["Mo 0.32", "Mo 0.32", "Ta 0.11"], "Bader_charges_e": ["Ta +1.68"], "one_electron_levels_in_the_gap_eV": {"HSE06": ["1.89: up, empty, 76% on Mo, 23% on Se", "0.53: down, empty, 59% on Mo, 30% on Se, 11% on Ta"], "r²SCAN+rVV10 with spin–orbit coupling": ["0.13: empty"]}, "nearest_atoms": ["Ta 0.00 0.00 0.00", "Se 1.63 -0.94 1.69", "Se 1.63 -0.94 -1.69", "Se -1.73 -0.94 -1.65", "Se -0.06 1.97 -1.65", "Se -0.06 1.97 1.65", "Se -1.73 -0.94 1.65", "Mo 3.24 0.04 0.00", "Mo 1.59 -2.83 0.00", "Mo 1.61 2.89 0.00", "Mo -1.70 -2.84 0.00", "Mo -1.70 2.95 0.00", "Mo -3.40 0.00 0.00"]}, {"charge": -1, "method": "HSE06", "net_spin_μB": 0, "structure": "One Ta lies on a site of Mo, with 6 Se at 2.56 Å and 6 Mo at 3.31 Å.", "Bader_charges_e": ["Ta +1.66"], "one_electron_levels_in_the_gap_eV": {"HSE06": ["0.11 (×2): filled, 71% on Mo, 25% on Se"], "r²SCAN+rVV10 with spin–orbit coupling": ["0.12 (×2): filled"]}, "charge_correction_eV": 0.73, "nearest_atoms": ["Ta 0.00 0.00 0.00", "Se 0.00 1.93 1.67", "Se 0.00 1.93 -1.67", "Se 1.68 -0.97 1.67", "Se 1.68 -0.97 -1.67", "Se -1.67 -0.97 1.67", "Se -1.68 -0.97 -1.67", "Mo -1.65 2.86 0.00", "Mo 1.65 -2.86 0.00", "Mo 1.65 2.86 0.00", "Mo -3.31 0.00 0.00", "Mo -1.65 -2.86 0.00", "Mo 3.31 0.00 0.00"]}], "run_times": ["r²SCAN+rVV10 single point in our DFT code (48 atoms): 16 s on 4 vCPUs (AMD EPYC).", "r²SCAN+rVV10 rough relaxations of the search, up to eight in turn, in our DFT code, 15 runs (48 atoms): 43 to 2,470 s each on 4 vCPUs (AMD EPYC, Intel Xeon).", "relaxations with a learned potential, and not DFT (48 atoms): 2 s on one shared H100.", "relaxations with the learned potential PET-MAD, and not DFT (48 atoms): 42 s on 16 vCPUs (Intel Xeon).", "r²SCAN+rVV10 single point in our DFT code, 5 runs (108 atoms): 35 to 60 s each on 16 vCPUs (AMD EPYC).", "r²SCAN+rVV10 relaxation in our DFT code, 8 runs (108 atoms): 45 to 597 s each on 16 vCPUs (AMD EPYC, Intel Xeon).", "HSE06 single point in our DFT code (108 atoms): 18 s on one H200.", "HSE06 relaxation in our DFT code, 4 runs (108 atoms): 14 to 23 s each on one H200.", "HSE06 search for a lower electronic state in our DFT code (108 atoms): 118 s on one H100.", "r²SCAN+rVV10 search for a lower electronic state in our DFT code, 3 runs (108 atoms): 274 to 686 s each on 16 vCPUs (AMD EPYC).", "screened hybrid single point in our DFT code (108 atoms): 23 s on one H200.", "screened hybrid single point with a search for a lower electronic state in our DFT code, 3 runs (108 atoms): 43 to 109 s each on one H200.", "rev-vdW-DF2 single point in our DFT code (108 atoms): 30 s on 16 vCPUs (AMD EPYC).", "rev-vdW-DF2 relaxation with a search for a lower electronic state in our DFT code, 3 runs (108 atoms): 41 to 143 s each on 16 vCPUs (AMD EPYC).", "r²SCAN+rVV10 spin–orbit single point in our DFT code (108 atoms): 14 s on one H200.", "r²SCAN+rVV10 spin–orbit single point with a search for a lower electronic state in our DFT code, 3 runs (108 atoms): 20 to 37 s each on one H200.", "HSE06 search for a lower electronic state in our DFT code, 2 runs (108 atoms): 44 to 56 s each on one H200."]}